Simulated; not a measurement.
{"formula": "ScCo2B4", "space_group": "Immm", "property": "plasma frequency and Fermi velocity", "method": {"name": "r²SCAN", "program": "The DFT code and BoltzTraP2 26.3.1", "known_error": "In our tests on 28 metals, its plasma frequencies missed the measured ones by 13% in the median and were mostly too high, most of all in the magnets Fe and FeSn, at 1.7 and 2.6 times the measured."}, "notes": ["BoltzTraP2 interpolated the bands from 482 irreducible k-points. The sums over the Fermi surface are at 300 K, without spin–orbit coupling. The plasma frequency is Drude's, unscreened. All electrons are taken to have one mean free path λ, which isn't calculated. Correlations that make electrons heavier are left out.", "These are the figures of the magnetic order that is given, and can change much with that order.", "The remaining notes are on the crystal's structure and ground state.", "r²SCAN puts the magnetic metals Cr, Fe and Co too low in energy beside many of their compounds, so one that has been made can seem unstable, most of all where that element is among its competing phases."], "caution": "The crystal's structure or ground state is in some doubt; see the notes after the results.", "values": {"plasma_frequency_eV": 2.75, "rms_fermi_velocity_1e5_m_per_s": 2.72, "resistivity_times_mean_free_path_1e-16_ohm_m2": 18.8, "lowest_plasma_frequency_eV": 1.58, "highest_plasma_frequency_eV": 3.78, "resistivity_times_mean_free_path_along_best_axis_1e-16_ohm_m2": 10.0, "resistivity_times_mean_free_path_along_worst_axis_1e-16_ohm_m2": 50.7}, "structure": {"cell": {"a": 3.002, "b": 3.23, "c": 12.495}, "sites": [["Sc", "2a", 0, 0, 0], ["Co", "4j", 0.5, 0, 0.188], ["B", "4i", 0, 0, 0.4224], ["B", "4j", 0.5, 0, 0.3499]], "relaxed_in": "r²SCAN", "starting_structure": "a calculated one from the Alexandria database"}, "ground_state": {"method": "r²SCAN", "program": "dft", "energy_above_hull_meV_per_atom": 108, "magnetic_order": "antiferromagnetic"}, "notes_on_the_results": {"notes": ["The plasma frequency is 3.78 eV along a, 2.43 along b and 1.58 along c, with a root mean square of 2.75. On their own k-mesh, these sums have 0.34 states per eV and atom at the Fermi level.", "The resistivity times λ is 10.0 × 10⁻¹⁶ Ω m² along a, 25.1 along b and 50.7 along c, with a harmonic mean of 18.8.", "The remaining notes are on the crystal's structure and ground state.", "DFT often gives a metal weak moments that the real one lacks, so this one's may not be real.", "Against the structure on which the magnetic orders were first compared, the lowest one's relaxation strains the crystal by up to 1.2%."]}, "run_times": {"this_property": ["r²SCAN single point with band energies, 3 runs (14 atoms, 800 k-points, spin-polarised): from 19 s (bands at 168 k-points) to 28 s (bands at 320 k-points) on 16 vCPUs (AMD EPYC), summing to 67 s.", "BoltzTraP2, band interpolation and Boltzmann transport, 2 runs (14 atoms, 12 bands): 5 s (168 irreducible k-points) and 7 s (482 irreducible k-points) on 4 vCPUs (AMD EPYC).", "Together these used 19 vCPU-minutes."]}}